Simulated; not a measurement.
{"formula": "Sr2PdCu3Sb4", "space_group": "P-4m2", "property": "Bader charges", "method": {"name": "r²SCAN, with Bader's analysis of the density", "program": "our DFT code", "known_error": "In our tests on over 100 crystals, our DFT code's and VASP's mean charges of an element differed by 0.01 e in the median, and by about 0.3 e at most, in perchlorates, where our DFT code's match a calculation with all the electrons."}, "notes": ["Sites are numbered by element in the order of the structure's list, and are given only where an element's atoms differ by 0.05 e or more.", "A Bader charge is not an oxidation state: in a salt it's usually smaller, and in an alloy it also counts how the atoms share the space.", "Our own script averages the atoms' charges, and gives any maximum of the density on a bond between two like atoms of a non-metal or metalloid to those atoms.", "Electrons between the atoms, as in an electride, count as an atom's unless the density has a maximum there.", "The values leave out spin–orbit coupling."], "structure": {"cell": {"a": 4.618, "c": 10.638}, "sites": [["Sr", "2g", 0, 0.5, 0.2388], ["Pd", "1a", 0, 0, 0], ["Cu", "1b", 0.5, 0.5, 0], ["Cu", "2g", 0, 0.5, 0.6292], ["Sb", "1c", 0.5, 0.5, 0.5], ["Sb", "1d", 0, 0, 0.5], ["Sb", "2g", 0, 0.5, 0.8706]], "relaxed_in": "r²SCAN", "starting_structure": "a calculated one from the Alexandria database"}, "values": {"mean_charges_e": {"Sr": 1.42, "Pd": -0.62, "Cu": -0.15, "Sb": -0.44}, "charges_of_unlike_sites_e": {"Cu1": -0.05, "Cu2": -0.2, "Sb1": -0.38, "Sb2": -0.37, "Sb3": -0.51}, "mean_basin_volumes_Å3": {"Sr": 19.5, "Pd": 22.0, "Cu": 16.8, "Sb": 28.9}}, "ground_state": {"method": "r²SCAN", "program": "our DFT code", "energy_above_hull_meV_per_atom": 36, "magnetic_order": "none"}, "run_times": {"this_property": ["Our DFT code, r²SCAN single point with Bader charges (10 atoms, 384 k-points): 52 s on 4 vCPUs (AMD EPYC)."]}}